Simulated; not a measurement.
{"formula": "CdInCl3", "space_group": "Pnma", "property": "electric field gradients and quadrupole couplings", "method": {"name": "r²SCAN+rVV10", "program": "dft", "known_error": "In our tests on 74 crystals, 83 quadrupole couplings of various elements lay typically 10% from the measured ones, and within 25% four times in five, though small ones can be far off."}, "notes": ["The gradients are for atoms at rest. Vzz is the tensor's principal value of largest size. A coupling is the size of eQVzz/h, for the isotope's tabulated quadrupole moment Q (Stone, IAEA, INDC(NDS)-0833, 2021). A site's number counts its element's sites in the structure's order.", "Spin–orbit coupling is left out, which can move the gradients at and beside In. In our tests it moved some heavy elements' by next to nothing, and Bi's in Bi₂Se₃ by over half.", "The remaining notes are on the crystal's structure and ground state.", "The gap of a halide in r²SCAN+rVV10 is typically 25 to 35% too narrow, by our tests."], "values": {"sites": {"Cd": {"Vzz_1e21_V_per_m2": 2.74, "asymmetry": 0.52}, "In": {"Vzz_1e21_V_per_m2": -1.85, "asymmetry": 0.52, "isotope": "115In", "quadrupole_coupling_size_MHz": 34.5, "highest_NQR_line_MHz": 5.63}, "Cl1": {"Vzz_1e21_V_per_m2": -2.31, "asymmetry": 0.29, "Vzz_axis": "at 81° to its shortest bond (to Cd)", "isotope": "35Cl", "quadrupole_coupling_size_MHz": 4.57, "highest_NQR_line_MHz": 2.32}, "Cl2": {"Vzz_1e21_V_per_m2": -6.67, "asymmetry": 0.57, "Vzz_axis": "at 84° to its shortest bond (to Cd)", "isotope": "35Cl", "quadrupole_coupling_size_MHz": 13.2, "highest_NQR_line_MHz": 6.94}, "Cl3": {"Vzz_1e21_V_per_m2": 4.84, "asymmetry": 0.77, "Vzz_axis": "towards a neighbouring Cd", "isotope": "35Cl", "quadrupole_coupling_size_MHz": 9.56, "highest_NQR_line_MHz": 5.22}}}, "structure": {"cell": {"a": 8.95, "b": 3.906, "c": 14.715}, "sites": [["Cd", "4c", 0.1681, 0.25, 0.0558], ["In", "4c", 0.4478, 0.25, 0.8222], ["Cl", "4c", 0.0229, 0.25, 0.8967], ["Cl", "4c", 0.1653, 0.25, 0.4957], ["Cl", "4c", 0.2895, 0.25, 0.2128]], "relaxed_in": "r²SCAN+rVV10", "starting_structure": "a calculated one from the Open Quantum Materials Database"}, "ground_state": {"method": "r²SCAN+rVV10", "program": "dft", "energy_above_hull_meV_per_atom": 0, "magnetic_order": "none"}, "notes_on_the_results": {"notes": ["By Löwdin's projections, Cl1's p orbital along the axis of Vzz holds 1.89 electrons, and the two across it 1.87 each on average; Cl2's p orbital along the axis of Vzz holds 1.91 electrons, and the two across it 1.84 each on average; Cl3's p orbital along the axis of Vzz holds 1.83 electrons, and the two across it 1.84 each on average. These counts move charge from anions to cations, so they compare only between sites with like neighbours, and to about 0.03 electron. In our tests an imbalance of under 0.2 electron followed the gradient poorly."]}, "run_times": {"this_property": ["r²SCAN+rVV10 single point with electric field gradients (20 atoms, 84 k-points): 19 s on 16 vCPUs (Intel Xeon).", "r²SCAN+rVV10 single point (20 atoms, 84 k-points): 23 s on 16 vCPUs (Intel Xeon).", "Together these used 11 vCPU-minutes."]}}